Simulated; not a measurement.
{"material": "V₃Si on CdSe(0001)", "family": "semiconductors under one contact", "design": {"semiconductor": "CdSe", "face": "(0001)", "contact": "V3Si"}, "name": "V₃Si on CdSe(0001)", "semiconductor": "CdSe", "semiconductor_face": "(0001)", "contact": "V3Si", "contact_structure": "A15", "contact_space_group": "Pm-3n", "spin": "none, so any magnetic order is left out", "terminating_element": null, "segregated_element": null, "method": "Periodic cells of alternating semiconductor and contact, each with two interfaces and its own orientation of the contact, which takes the strain. The learned potential PET-MAD chose each cell's endings and arrangement. Our DFT code then relaxed all but the semiconductor's middle in r²SCAN (PAW, 480 eV). A barrier joins r²SCAN's Fermi level to the bulk's HSE06 band edges through the electrostatic potential in that middle, with spin–orbit coupling in the valence edge. It is the named face's, and the interface energy is the mean of that face's and the opposite one's. The interface energy is against the bulk semiconductor and the strained contact, whose strain energy is the learned potential's, at the chemical potentials given, which are in the middle of any range that is left free, and against the pure element for any added atoms. That with no reservoir has each cell at the potentials that favour it least, of those that the two crystals allow. A relaxation has settled once its forces are under 0.12 eV/Å and the next step promises under 0.03 eV, or once they are under 0.35 eV/Å and two steps have gained under 0.03 eV.", "check_against_measurements": {"summary": "The calculated electron barriers were compared with 84 published values, for cleanly laid metals and a few silicides on 16 semiconductors, and their difference between two semiconductors under one contact was 0.42 eV off (root mean square), or 0.38 eV without two partly finished cases. Diamond, SiC, GaN and ZnO were then set aside, as their barriers had been 0.6 to 1.2 eV off in separate checks of changing the contact, and on the other eleven it was 0.30 eV off, against 0.58 eV for predicting none, with barriers that were 0.16 eV too low on average, and nearly 0.4 eV on ZnS, ZnTe and CdTe. The difference between two contacts on one III–V crystal was worse than predicting none, and so was that between two nitrides or other such compounds on Si or Ge. On Ge, counting a later comparison, six of the seven contacts that were calculated under 0.35 eV measure 0.49 to 0.60. The ordered alloys, InAs, GaSb, AlSb, AlP, BP, BAs, BeTe, CdSe, the polar faces of CdS, compound contacts on any of these but Si and Ge, hole barriers, interface energies and the effect of changing the face are unchecked.", "properties": {"electron barrier": {"bar": "missed, with an error in a change of 0.42 eV, against a bar of 0.40 and 1.50 for predicting no change, once two partly finished cases are counted", "least_change_taken_as_resolved": "0.45 eV"}}, "failed": {"a barrier's change between two contacts on one III–V crystal": "an error in a change of 0.22 eV, against a bar of 0.40 and 0.17 for predicting no change", "a barrier's change between two nitrides or other such compounds on Si or Ge": "an error in a change of 0.36 eV, against a bar of 0.40 and 0.26 for predicting no change"}}, "notes": ["with one cell, the barrier is that of the arrangement found, and another search could give a different one", "on this polar face the barrier is rough, as the potential's slope in the semiconductor's middle is followed in a straight line to the face", "every interface is clean and at 0 K; the search lets the outer 3 to 4 Å of each crystal mix, which for a reactive metal can take up most or all of the contact, as that may be only 11 Å thick", "the search is short and can miss the lowest arrangement, and the barriers have no image lowering or band bending", "the k-mesh is shifted to leave out the zone's centre, so states at a band's very edge aren't sampled; a negative barrier means that the Fermi level lies in the band, and its size is rough", "VASP supplied the band edges' small steps from the k-mesh to the true extrema, and the spin–orbit shift", "the search could add or remove outer atoms, so the element that meets the contact needn't be the one that usually ends this face"], "caution": "Some of these results are doubtful; see the notes after them.", "electron_barrier_eV": -0.3, "hole_barrier_eV": 1.72, "hse06_band_gap_eV": 1.41, "interface_energy_J_per_m2": 0.7, "interface_energy_with_no_reservoir_J_per_m2": 1.5, "values_are": "means over the cells", "cells_without_a_result": 0, "barrier_standard_error_eV": 0.14, "barrier_standard_error_is": "from the 0.14 eV by which such a contact's cells usually scatter", "chemical_potentials_against_the_elements_eV": {"Cd": -0.76, "Se": -0.76, "V": -0.34, "Si": -1.01}, "cells": [{"contact_face": "(111)", "contact_strains_percent": [0.4, 0.4], "area_angstrom2": 114.5, "formula": "Cd48Se59Si27V90", "electron_barrier_eV": -0.3, "hole_barrier_eV": 1.72, "interface_energy_J_per_m2": 0.7, "rough_electron_barrier_at_the_opposite_face_eV": -0.05, "depth_of_the_deepest_atom_whose_bonding_differs_from_the_bulks_angstrom": 3.6, "k_mesh": [4, 4, 1], "largest_force_eV_per_angstrom": 0.083, "relaxation_settled": true, "thickest_mixed_layer_angstrom": 0.0, "contact_atoms": 117, "contact_atoms_over_3.6_angstrom_from_the_semiconductors": 76, "structure_from_the_learned_potential": {"lattice_angstrom": [[-2.173, 11.292, 0.0], [-8.692, -7.528, 0.0], [2.679, 2.561, 39.4]], "species": ["V", "V", "V", "V", "V", "V", "V", "V", "V", "Si", "Si", "Si", "V", "V", "V", "V", "V", "V", "V", "V", "V", "Si", "Si", "Si", "V", "V", "V", "V", "V", "V", "V", "V", "V", "Se", "Se", "Se", "Se", "Se", "Se", "Se", "Cd", "Se", "Cd", "Cd", "Cd", "Cd", "Cd", "Se", "Se", "Se", "Se", "Se", "Se", "Se", "Cd", "Cd", "Cd", "Cd", "Cd", "Cd", "Cd", "Se", "Se", "Se", "Se", "Se", "Se", "Se", "Cd", "Cd", "Cd", "Cd", "Cd", "Cd", "Cd", "Se", "Se", "Se", "Se", "Se", "Se", "Se", "Cd", "Cd", "Cd", "Cd", "Cd", "Cd", "Cd", "Se", "Se", "Se", "Se", "Se", "Se", "Se", "Cd", "Cd", "Cd", "Cd", "Cd", "Cd", "Cd", "Se", "Se", "Se", "Se", "Se", "Se", "Se", "Cd", "Cd", "Cd", "Cd", "Cd", "Cd", "Cd", "Se", "Se", "Se", "Se", "Se", "Se", "Se", "Cd", "Cd", "Cd", "Cd", "Cd", "Cd", "Cd", "Se", "Se", "Se", "Se", "Se", "Se", "Se", "Se", "Se", "V", "V", "V", "V", "V", "V", "V", "V", "V", "Si", "Si", "V", "V", "Si", "V", "V", "V", "V", "V", "V", "V", "Si", "Si", "Si", "V", "V", "V", "V", "V", "V", "V", "V", "V", "Si", "Si", "Si", "V", "V", "V", "V", "V", "V", "V", "V", "V", "Si", "Si", "Si", "V", "V", "V", "V", "V", "V", "V", "V", "V", "Si", "Si", "Si", "V", "V", "V", "V", "V", "V", "V", "V", "V", "Si", "Si", "Si", "V", "V", "V", "V", "V", "V", "V", "V", "V", "Si", "Si", "Si"], "cartesian_positions_angstrom": [[-8.269, -1.619, -16.824], [-2.377, 6.882, -16.813], [-8.838, 1.352, -16.82], [-4.57, 0.608, -16.796], [-1.731, -0.347, -16.787], [-6.068, 4.69, -16.777], [-2.308, 2.554, -16.759], [-4.497, -3.684, -16.733], [-6.731, -5.635, -16.726], [-4.292, 8.477, -16.064], [-6.498, 2.272, -16.052], [-8.65, -4.062, -15.996], [-6.855, -0.166, -15.562], [-1.935, 4.983, -15.409], [-0.286, 0.977, -15.411], [-4.601, 5.999, -15.386], [-1.991, 9.452, -15.398], [-4.155, 3.155, -15.39], [-8.496, 3.718, -15.376], [-4.156, -1.316, -15.315], [-6.37, -3.045, -15.248], [-9.358, -0.28, -15.09], [-2.907, 0.876, -15.013], [-7.206, 5.957, -15.005], [-3.002, 7.274, -14.106], [-5.751, 7.951, -14.078], [-5.326, 1.162, -14.097], [-1.621, 2.958, -14.061], [-8.468, -2.315, -14.054], [-1.768, -1.269, -14.044], [-5.945, 3.887, -14.036], [-8.103, 1.706, -14.028], [-7.522, -5.27, -13.981], [-6.133, -1.156, -13.513], [-5.608, -4.081, -13.007], [-0.87, 0.84, -13.004], [-8.184, 3.955, -12.927], [-1.854, 9.171, -12.894], [-4.813, 5.949, -12.878], [-3.953, 2.836, -12.86], [-2.242, 5.198, -12.206], [-8.713, -3.873, -12.195], [-3.717, -0.438, -12.137], [-8.708, -0.348, -11.898], [-4.402, 8.53, -11.576], [-6.607, 1.886, -11.52], [-7.385, -6.021, -10.956], [-4.424, 0.068, -9.542], [-6.57, 3.663, -9.451], [-2.309, 3.936, -9.527], [-6.548, -3.902, -9.348], [-10.902, 3.863, -9.206], [-8.673, -0.002, -9.271], [-4.358, 7.618, -9.166], [-8.908, -4.801, -8.349], [-2.165, 6.286, -8.37], [-6.485, -1.332, -8.441], [-8.73, 2.557, -8.369], [-2.332, -1.12, -8.378], [-4.349, 2.603, -8.423], [-6.553, 6.236, -8.417], [-8.692, -5.018, -5.757], [-2.173, 6.273, -5.757], [-6.519, -1.255, -5.757], [-8.692, 2.509, -5.757], [-2.173, -1.255, -5.757], [-4.346, 2.509, -5.757], [-6.519, 6.273, -5.757], [-6.519, -3.764, -4.877], [-8.692, 0.0, -4.877], [-4.346, 0.0, -4.877], [-6.519, 3.764, -4.877], [0.0, 0.0, -4.877], [-2.173, 3.764, -4.877], [-4.346, 7.528, -4.877], [-6.519, -3.764, -2.212], [-8.692, 0.0, -2.212], [-4.346, 0.0, -2.212], [-6.519, 3.764, -2.212], [0.0, 0.0, -2.212], [-2.173, 3.764, -2.212], [-4.346, 7.528, -2.212], [-8.692, -5.018, -1.332], [-2.173, 6.273, -1.332], [-6.519, -1.255, -1.332], [-8.692, 2.509, -1.332], [-2.173, -1.255, -1.332], [-4.346, 2.509, -1.332], [-6.519, 6.273, -1.332], [-8.692, -5.018, 1.332], [-2.173, 6.273, 1.332], [-6.519, -1.255, 1.332], [-8.692, 2.509, 1.332], [-2.173, -1.255, 1.332], [-4.346, 2.509, 1.332], [-6.519, 6.273, 1.332], [-6.519, -3.764, 2.212], [-8.692, 0.0, 2.212], [-4.346, 0.0, 2.212], [-6.519, 3.764, 2.212], [0.0, 0.0, 2.212], [-2.173, 3.764, 2.212], [-4.346, 7.528, 2.212], [-6.519, -3.764, 4.877], [-8.692, 0.0, 4.877], [-4.346, 0.0, 4.877], [-6.519, 3.764, 4.877], [0.0, 0.0, 4.877], [-2.173, 3.764, 4.877], [-4.346, 7.528, 4.877], [-8.692, -5.018, 5.757], [-2.173, 6.273, 5.757], [-6.519, -1.255, 5.757], [-8.692, 2.509, 5.757], [-2.173, -1.255, 5.757], [-4.346, 2.509, 5.757], [-6.519, 6.273, 5.757], [-8.678, -4.928, 8.5], [-2.254, 6.385, 8.375], [-6.538, -1.218, 8.451], [-8.598, 2.532, 8.388], [-2.246, -1.298, 8.502], [-4.337, 2.392, 8.444], [-6.482, 6.214, 8.474], [-0.019, -0.004, 8.95], [-4.397, 7.505, 9.515], [-2.238, 3.853, 9.074], [-6.428, -3.723, 9.25], [-8.73, 0.038, 9.19], [-4.402, -0.053, 9.528], [-6.423, 3.705, 9.372], [-3.496, 4.706, 11.396], [-10.117, 3.517, 11.51], [-4.884, -2.771, 11.546], [-9.465, -0.248, 11.758], [-5.864, 1.047, 12.005], [-2.552, 0.006, 12.027], [-6.637, 4.306, 12.097], [-4.055, 8.186, 12.583], [-8.875, -4.016, 12.689], [-4.628, -0.847, 13.094], [-4.96, 5.844, 13.159], [-4.351, 3.148, 13.172], [-10.483, 1.778, 13.223], [-7.405, -0.47, 13.239], [-0.619, 0.888, 13.24], [-2.085, 5.328, 13.267], [-6.506, -3.082, 13.259], [-8.717, 4.023, 13.401], [-3.107, 1.134, 14.091], [-7.473, 6.127, 14.123], [-3.982, -2.991, 14.244], [-1.797, -1.212, 14.309], [-9.613, -0.275, 14.354], [-6.124, 3.815, 14.548], [-5.749, 0.978, 14.542], [-1.856, 3.278, 14.575], [-7.814, -5.326, 14.588], [-8.382, 2.011, 14.663], [-8.3, -2.477, 14.68], [-3.426, 7.146, 14.643], [-3.824, 4.737, 15.199], [-5.984, -1.495, 15.179], [-10.373, 3.493, 15.233], [-3.639, -0.586, 15.812], [-5.762, 6.385, 15.849], [-1.439, 1.321, 15.884], [-7.972, 4.445, 15.933], [-4.248, 2.298, 15.92], [-6.401, -3.952, 15.967], [-2.064, 8.601, 15.99], [-7.903, 0.081, 16.016], [-1.496, 5.614, 16.047], [-6.704, 2.28, 16.603], [-8.902, -4.054, 16.614], [-4.564, 8.563, 16.473], [-7.621, -6.202, 17.268], [-3.311, 6.368, 17.262], [-5.443, 0.068, 17.224], [-9.237, 2.27, 17.282], [-2.733, 3.509, 17.262], [-4.871, -2.733, 17.203], [-1.123, -0.58, 17.234], [-5.446, 4.473, 17.244], [-7.622, -1.836, 17.285], [-3.103, 0.992, 17.887], [-7.42, 6.047, 17.904], [-9.62, -0.243, 17.964], [-0.755, 1.931, 18.614], [-5.074, 6.995, 18.579], [-7.247, 0.689, 18.618], [-2.939, 8.86, 18.6], [-5.072, 2.578, 18.599], [-7.245, -3.695, 18.62], [-7.808, 3.537, 18.61], [-1.285, 4.764, 18.636], [-3.446, -1.514, 18.572], [-10.354, 3.516, 19.285], [-3.821, 4.78, 19.276], [-5.968, -1.504, 19.272], [-2.55, 2.568, 19.939], [-4.71, -3.688, 19.938], [-9.071, 1.333, 19.955], [-2.019, -0.245, 19.945], [-6.348, 4.79, 19.928], [-8.507, -1.511, 19.96], [-4.713, 0.681, 19.935], [-6.894, -5.582, 19.938], [-2.564, 6.973, 19.966], [-6.708, 2.268, 20.614], [-8.883, -4.023, 20.646], [-4.551, 8.55, 20.657], [-4.343, 3.198, 21.276], [-6.516, -3.068, 21.311], [-2.188, 9.468, 21.308], [-4.365, -1.18, 21.318], [-8.696, 3.851, 21.291], [-2.175, 5.094, 21.295], [-0.577, 0.996, 21.314], [-4.911, 6.041, 21.298], [-7.08, -0.26, 21.3], [-3.09, 0.987, 21.995], [-7.428, 6.043, 21.975], [-9.605, -0.26, 21.981]]}, "structure_relaxed_in_r2scan": {"lattice_angstrom": [[-2.173, 11.292, 0.0], [-8.692, -7.528, 0.0], [2.694, 2.534, 39.489]], "species": ["V", "V", "V", "V", "V", "V", "V", "V", "V", "Si", "Si", "Si", "V", "V", "V", "V", "V", "V", "V", "V", "V", "Si", "Si", "Si", "V", "V", "V", "V", "V", "V", "V", "V", "V", "Se", "Se", "Se", "Se", "Se", "Se", "Se", "Cd", "Se", "Cd", "Cd", "Cd", "Cd", "Cd", "Se", "Se", "Se", "Se", "Se", "Se", "Se", "Cd", "Cd", "Cd", "Cd", "Cd", "Cd", "Cd", "Se", "Se", "Se", "Se", "Se", "Se", "Se", "Cd", "Cd", "Cd", "Cd", "Cd", "Cd", "Cd", "Se", "Se", "Se", "Se", "Se", "Se", "Se", "Cd", "Cd", "Cd", "Cd", "Cd", "Cd", "Cd", "Se", "Se", "Se", "Se", "Se", "Se", "Se", "Cd", "Cd", "Cd", "Cd", "Cd", "Cd", "Cd", "Se", "Se", "Se", "Se", "Se", "Se", "Se", "Cd", "Cd", "Cd", "Cd", "Cd", "Cd", "Cd", "Se", "Se", "Se", "Se", "Se", "Se", "Se", "Cd", "Cd", "Cd", "Cd", "Cd", "Cd", "Cd", "Se", "Se", "Se", "Se", "Se", "Se", "Se", "Se", "Se", "V", "V", "V", "V", "V", "V", "V", "V", "V", "Si", "Si", "V", "V", "Si", "V", "V", "V", "V", "V", "V", "V", "Si", "Si", "Si", "V", "V", "V", "V", "V", "V", "V", "V", "V", "Si", "Si", "Si", "V", "V", "V", "V", "V", "V", "V", "V", "V", "Si", "Si", "Si", "V", "V", "V", "V", "V", "V", "V", "V", "V", "Si", "Si", "Si", "V", "V", "V", "V", "V", "V", "V", "V", "V", "Si", "Si", "Si", "V", "V", "V", "V", "V", "V", "V", "V", "V", "Si", "Si", "Si"], "cartesian_positions_angstrom": [[-8.251, -1.62, -16.857], [-2.371, 6.909, -16.866], [-8.824, 1.362, -16.868], [-4.569, 0.626, -16.835], [-1.724, -0.334, -16.83], [-6.08, 4.702, -16.819], [-2.293, 2.595, -16.784], [-4.482, -3.677, -16.78], [-6.73, -5.634, -16.809], [-4.297, 8.485, -16.141], [-6.496, 2.276, -16.139], [-8.653, -4.055, -16.068], [-6.853, -0.171, -15.593], [-1.931, 5.023, -15.446], [-0.288, 0.97, -15.46], [-4.634, 5.993, -15.402], [-1.983, 9.462, -15.446], [-4.141, 3.145, -15.41], [-8.499, 3.725, -15.411], [-4.136, -1.278, -15.354], [-6.374, -3.048, -15.322], [-9.357, -0.274, -15.14], [-2.895, 0.9, -15.093], [-7.253, 5.984, -15.062], [-3.042, 7.28, -14.189], [-5.784, 7.938, -14.162], [-5.3, 1.145, -14.163], [-1.619, 3.003, -14.118], [-8.487, -2.319, -14.101], [-1.771, -1.248, -14.121], [-5.942, 3.886, -14.122], [-8.118, 1.72, -14.098], [-7.551, -5.235, -14.018], [-6.03, -1.175, -13.581], [-5.607, -4.084, -13.008], [-0.876, 0.876, -13.033], [-8.141, 3.924, -12.963], [-1.888, 9.116, -12.939], [-4.784, 5.987, -12.89], [-3.996, 2.84, -12.871], [-2.186, 5.331, -12.27], [-8.724, -3.826, -12.196], [-3.649, -0.349, -12.127], [-8.563, -0.312, -11.909], [-4.424, 8.572, -11.636], [-6.583, 1.865, -11.583], [-7.487, -6.071, -11.058], [-4.401, 0.041, -9.481], [-6.56, 3.656, -9.464], [-2.298, 3.868, -9.49], [-6.551, -3.914, -9.362], [-10.864, 3.851, -9.162], [-8.695, -0.049, -9.228], [-4.372, 7.592, -9.212], [-8.878, -4.813, -8.365], [-2.201, 6.238, -8.395], [-6.489, -1.366, -8.461], [-8.692, 2.507, -8.393], [-2.287, -1.159, -8.398], [-4.354, 2.572, -8.434], [-6.57, 6.208, -8.443], [-8.692, -5.018, -5.757], [-2.173, 6.273, -5.757], [-6.519, -1.255, -5.757], [-8.692, 2.509, -5.757], [-2.173, -1.255, -5.757], [-4.346, 2.509, -5.757], [-6.519, 6.273, -5.757], [-6.519, -3.764, -4.877], [-8.692, 0.0, -4.877], [-4.346, 0.0, -4.877], [-6.519, 3.764, -4.877], [0.0, 0.0, -4.877], [-2.173, 3.764, -4.877], [-4.346, 7.528, -4.877], [-6.519, -3.764, -2.212], [-8.692, 0.0, -2.212], [-4.346, 0.0, -2.212], [-6.519, 3.764, -2.212], [0.0, 0.0, -2.212], [-2.173, 3.764, -2.212], [-4.346, 7.528, -2.212], [-8.692, -5.018, -1.332], [-2.173, 6.273, -1.332], [-6.519, -1.255, -1.332], [-8.692, 2.509, -1.332], [-2.173, -1.255, -1.332], [-4.346, 2.509, -1.332], [-6.519, 6.273, -1.332], [-8.692, -5.018, 1.332], [-2.173, 6.273, 1.332], [-6.519, -1.255, 1.332], [-8.692, 2.509, 1.332], [-2.173, -1.255, 1.332], [-4.346, 2.509, 1.332], [-6.519, 6.273, 1.332], [-6.519, -3.764, 2.212], [-8.692, 0.0, 2.212], [-4.346, 0.0, 2.212], [-6.519, 3.764, 2.212], [0.0, 0.0, 2.212], [-2.173, 3.764, 2.212], [-4.346, 7.528, 2.212], [-6.519, -3.764, 4.877], [-8.692, 0.0, 4.877], [-4.346, 0.0, 4.877], [-6.519, 3.764, 4.877], [0.0, 0.0, 4.877], [-2.173, 3.764, 4.877], [-4.346, 7.528, 4.877], [-8.692, -5.018, 5.757], [-2.173, 6.273, 5.757], [-6.519, -1.255, 5.757], [-8.692, 2.509, 5.757], [-2.173, -1.255, 5.757], [-4.346, 2.509, 5.757], [-6.519, 6.273, 5.757], [-8.73, -4.922, 8.472], [-2.198, 6.358, 8.359], [-6.549, -1.111, 8.309], [-8.612, 2.591, 8.368], [-2.301, -1.246, 8.486], [-4.373, 2.374, 8.443], [-6.545, 6.268, 8.489], [-0.046, -0.004, 9.005], [-4.364, 7.52, 9.278], [-2.29, 3.83, 9.134], [-6.52, -3.633, 9.178], [-8.702, 0.097, 9.22], [-4.475, -0.052, 9.681], [-6.423, 3.739, 9.416], [-3.518, 4.709, 11.421], [-10.094, 3.583, 11.528], [-6.075, -2.083, 11.406], [-9.474, -0.152, 11.766], [-5.754, 1.099, 12.128], [-2.514, 0.041, 12.033], [-6.632, 4.274, 12.114], [-4.531, 8.215, 12.626], [-8.851, -4.077, 12.771], [-4.54, -0.966, 13.107], [-4.98, 5.828, 13.249], [-4.294, 3.161, 13.271], [-10.423, 1.892, 13.294], [-7.306, -0.57, 13.195], [-0.559, 0.862, 13.351], [-2.156, 5.291, 13.328], [-6.374, -3.197, 13.459], [-8.708, 4.012, 13.46], [-3.081, 1.081, 14.159], [-7.392, 6.055, 14.232], [-4.033, -3.026, 14.504], [-1.745, -1.205, 14.351], [-9.57, -0.292, 14.303], [-6.095, 3.808, 14.618], [-5.692, 0.949, 14.597], [-1.841, 3.263, 14.635], [-7.76, -5.353, 14.681], [-8.366, 2.018, 14.697], [-8.247, -2.488, 14.697], [-3.436, 7.16, 14.609], [-3.801, 4.736, 15.292], [-5.955, -1.488, 15.279], [-10.328, 3.487, 15.333], [-3.611, -0.609, 15.884], [-5.71, 6.341, 15.962], [-1.398, 1.305, 15.94], [-7.95, 4.393, 16.004], [-4.215, 2.289, 15.968], [-6.359, -3.964, 16.028], [-2.034, 8.577, 15.966], [-7.879, 0.075, 16.005], [-1.471, 5.607, 16.026], [-6.675, 2.256, 16.665], [-8.872, -4.045, 16.676], [-4.52, 8.541, 16.57], [-7.603, -6.193, 17.334], [-3.262, 6.376, 17.311], [-5.418, 0.077, 17.271], [-9.201, 2.236, 17.313], [-2.687, 3.494, 17.302], [-4.831, -2.77, 17.289], [-1.115, -0.593, 17.291], [-5.427, 4.434, 17.322], [-7.627, -1.84, 17.312], [-3.076, 0.985, 17.941], [-7.397, 6.017, 17.979], [-9.595, -0.257, 17.989], [-0.735, 1.907, 18.662], [-5.051, 6.942, 18.634], [-7.238, 0.66, 18.64], [-2.897, 8.848, 18.631], [-5.037, 2.561, 18.646], [-7.204, -3.709, 18.663], [-7.781, 3.533, 18.649], [-1.269, 4.772, 18.678], [-3.447, -1.515, 18.613], [-10.324, 3.496, 19.327], [-3.79, 4.766, 19.326], [-5.957, -1.513, 19.316], [-2.523, 2.568, 19.984], [-4.684, -3.683, 19.996], [-9.043, 1.331, 20.009], [-1.98, -0.26, 19.986], [-6.317, 4.752, 19.99], [-8.478, -1.525, 19.997], [-4.695, 0.657, 19.981], [-6.888, -5.593, 19.994], [-2.553, 6.953, 20.008], [-6.683, 2.241, 20.651], [-8.856, -4.029, 20.685], [-4.528, 8.538, 20.68], [-4.323, 3.152, 21.335], [-6.492, -3.102, 21.349], [-2.174, 9.434, 21.342], [-4.328, -1.183, 21.373], [-8.668, 3.832, 21.351], [-2.135, 5.092, 21.332], [-0.57, 0.989, 21.367], [-4.9, 6.031, 21.35], [-7.08, -0.262, 21.345], [-3.061, 0.975, 22.016], [-7.411, 6.023, 21.99], [-9.593, -0.271, 22.004]]}}], "notes_on_the_results": {"notes": ["in cell 1 the two interfaces together are rich in the semiconductor's anions, as the search could choose among a face's endings and add atoms; a real contact with fewer to draw on could have another barrier", "at electron barriers under 0.16 eV the Fermi level is inside r²SCAN's own conduction band, whose electrons may hold the barrier up", "the search could add or remove atoms at the chemical potentials given, as if from a reservoir, and the interface energy includes what that gained; had the two crystals been their only source, with pure elements left over, the same cells would give 1.50 J/m², or less if those elements reacted in turn", "the calculated gap is 0.2 to 0.4 eV narrower than the measured one"]}, "run_times": ["structure search with the learned potential PET-MAD (224 atoms): 978 s on 16 vCPUs (Intel Xeon).", "r²SCAN relaxation in our DFT code (224 atoms): 637 s on 60 vCPUs (Intel Xeon).", "r²SCAN single point in our DFT code (224 atoms): 2,104 s on 60 vCPUs (Intel Xeon)."]}